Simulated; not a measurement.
{"formula": "BaEu6H2Si3B6O26", "space_group": "P6mm", "property": "magnetic ordering temperature, exchange couplings and magnons", "method": {"name": "r²SCAN+U (U = 5.4 eV on Eu) linear response, with a classical Monte Carlo", "program": "The DFT code and UppASD 6.0.2", "known_error": "Our tests had too few crystals with such spins to give its error."}, "notes": ["These values belong to the calculated collinear order, which may well not be the real one, and another order would have others.", "The spins are turned slightly, with all the electrons free to relax, and the energy is mapped on E = −Σ J e·e over pairs of unit vectors, so a positive J favours parallel spins.", "The response is on a k-mesh of 54 points, with 452 empty bands and a smearing of 0.05 eV.", "The Curie–Weiss temperature is much rougher than an ordering temperature, and can have the wrong sign where couplings compete.", "With the same couplings, quantum spins S would have mean-field and Curie–Weiss temperatures (S + 1)/S times as large as these classical ones.", "The model leaves out the spins' dipolar energy, which matters where they order at a few kelvin.", "With a U the couplings and magnons may still be too strong. Classical spins order too low, which can hide that in the temperature.", "The remaining notes are on the crystal's structure and ground state.", "r²SCAN puts Eu's filled 4f levels too high, which narrows the gap of a compound of divalent Eu or closes it, and its volume can be 5% too small. It also binds trivalent Eu too weakly, by about 0.6 eV for each Eu atom beyond its usual error, in our test against measurement.", "Beside the open 4f shell of trivalent Ce, Eu or Yb, the gap in r²SCAN usually opens at the 4f levels, and was 4 to 8 times too narrow in our tests on five oxides.", "r²SCAN can choose the wrong magnetic order, or give one to a crystal that really has none."], "caution": "Some of these results are doubtful; see the notes after them.", "values": {"curie_temperature_K": null}, "structure": {"cell": {"a": 10.789, "c": 4.747}, "sites": [["Ba", "1a", 0, 0, 0.0089], ["Eu", "6e", 0.2156, 0.7844, 0.0136], ["H", "2b", "1/3", "2/3", 0.4401], ["Si", "3c", 0.5, 0, 0.5693], ["B", "6d", 0.2501, 0, 0.4991], ["O", "2b", "1/3", "2/3", 0.2354], ["O", "6d", 0.2614, 0, 0.7959], ["O", "6d", 0.3797, 0, 0.3523], ["O", "6e", 0.1262, 0.8738, 0.378], ["O", "6e", 0.4281, 0.5719, 0.7596]], "relaxed_in": "r²SCAN", "starting_structure": "a measured one from the Crystallography Open Database"}, "ground_state": {"method": "r²SCAN", "program": "dft", "energy_above_hull_meV_per_atom": 0, "magnetic_order": "ferromagnetic", "kind_of_order_is_decided_in_this_method": false}, "notes_on_the_results": {"notes": ["None of the figures below is given as a value, since its Eu has the moment of the trivalent ion, whose real orbital moment cancels its spin, so that the real crystal may lack the model's spins on Eu.", "In this calculation it is an insulator. Its spins are Eu 6.00 μB, with what they induce around them.", "The chief couplings in meV, each with the first atom's number of such neighbours: Eu–Eu +0.06 (2 at 3.81 Å), 0.00 (2 at 4.03 Å).", "All of one atom's couplings add up to: Eu +0.10 meV. The model fades them out between 7 and 14 Å, and each sum is of the faded ones, though the chief couplings are given whole.", "Cooled in UppASD, the model ends in another collinear order, 0.03 meV per spin below this order. That gain is 41.1% of the cooled state's energy. In that state the Eu–Eu pairs at 6.23 Å that are parallel in this order have a mean cosine of −1.00, and the Eu–Eu pairs at 7.30 Å that are parallel in this order have a mean cosine of −1.00.", "In a classical Monte Carlo (UppASD) the cooled state orders at 0.32 K, against 0.64 K in mean field. That state isn't the collinear order that was calculated. Couplings from small turns may not hold so far from the calculated order, so they suggest only that turning some spins would lower it. The Curie–Weiss temperature is +0.38 K for these classical spins.", "In our tests this response put near neighbours' couplings up to about 4 meV too far in favour of the order that it started from. With couplings as weak as these, that can decide whether the order is stable, and raise its temperature and its magnons' energies and speeds.", "The remaining notes are on the crystal's structure and ground state.", "Its Eu has a moment of about 6 μB, which marks it as trivalent, or nearly so. The real trivalent ion has no moment in its ground state, since its orbital moment, which is left out here, cancels its spin. r²SCAN also puts its one empty majority-spin 4f level at or just above the Fermi level, which closes any real gap or makes it far too narrow.", "The magnetic order is undecided, since the lowest states are too close to rank with confidence.", "The gap depends on the order: in r²SCAN and on the same k-points, another state, with opposed spins and no net moment, has a gap that is 0.07 eV wider."]}, "run_times": {"this_property": ["r²SCAN+U single point (44 atoms, 54 k-points, spin-polarised, light settings): 19 s on 16 vCPUs (AMD EPYC).", "r²SCAN+U single point with exchange couplings (44 atoms, 54 k-points, spin-polarised): 11 min on 32 vCPUs (AMD EPYC).", "UppASD, classical Heisenberg Monte Carlo temperature scan with the model's ground state (6 spins and 408 couplings per cell, supercells of some thousands of spins): 35 s on 16 vCPUs (AMD EPYC).", "Together these used 6.1 vCPU-hours."]}}